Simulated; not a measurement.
{"formula": "HfZr2Fe9", "space_group": "R-3m", "property": "plasma frequency and Fermi velocity", "method": {"name": "r²SCAN", "program": "The DFT code and BoltzTraP2 26.3.1", "known_error": "In our tests on 28 metals, its plasma frequencies missed the measured ones by 13% in the median and were mostly too high, most of all in the magnets Fe and FeSn, at 1.7 and 2.6 times the measured."}, "notes": ["BoltzTraP2 interpolated the bands from 396 irreducible k-points. The sums over the Fermi surface are at 300 K, without spin–orbit coupling. The plasma frequency is Drude's, unscreened. All electrons are taken to have one mean free path λ, which isn't calculated. Correlations that make electrons heavier are left out.", "These are the figures of the magnetic order that is given, and can change much with that order.", "The remaining notes are on the crystal's structure and ground state.", "r²SCAN puts the magnetic metals Cr, Fe and Co too low in energy beside many of their compounds, so one that has been made can seem unstable, most of all where that element is among its competing phases.", "r²SCAN can give a metal moments that are too large, or that the real one lacks, and can choose the wrong order."], "values": {"plasma_frequency_eV": 3.04, "rms_fermi_velocity_1e5_m_per_s": 3.58, "resistivity_times_mean_free_path_1e-16_ohm_m2": 19.9, "lowest_plasma_frequency_eV": 2.62, "highest_plasma_frequency_eV": 3.23, "resistivity_times_mean_free_path_along_best_axis_1e-16_ohm_m2": 17.6, "resistivity_times_mean_free_path_along_worst_axis_1e-16_ohm_m2": 27.0, "spin_polarisation_of_current_percent": 8}, "structure": {"cell": {"a": 4.954, "c": 23.991}, "sites": [["Hf", "3a", 0, 0, 0], ["Zr", "6c", 0, 0, 0.1416], ["Fe", "3b", 0, 0, 0.5], ["Fe", "6c", 0, 0, 0.333], ["Fe", "18h", 0.166, 0.834, 0.2504]], "relaxed_in": "r²SCAN", "starting_structure": "a calculated one from the Alexandria database"}, "ground_state": {"method": "r²SCAN", "program": "dft", "energy_above_hull_meV_per_atom": 39, "magnetic_order": "ferrimagnetic"}, "notes_on_the_results": {"notes": ["The plasma frequency is 3.23 eV in the ab plane and 2.62 along c, with a root mean square of 3.04.", "The resistivity times λ is 17.6 × 10⁻¹⁶ Ω m² in the ab plane and 27.0 along c, with a harmonic mean of 19.9.", "The mean plasma frequency is 2.24 eV for the majority spin and 2.06 eV for the minority spin, which add in squares. In these sums the two spins have 0.16 and 0.23 states per eV and atom, with root-mean-square velocities of 4.14 and 3.14 × 10⁵ m/s. With one relaxation time, the current's spin polarisation is 8%, in favour of the majority spin."]}, "run_times": {"this_property": ["r²SCAN single point with band energies, 6 runs (12 atoms, 500 k-points, spin-polarised): from 15 s (bands at 198 k-points) to 52 s (bands at 320 k-points) on 16 vCPUs (AMD EPYC), summing to 2.9 min.", "BoltzTraP2, band interpolation and Boltzmann transport, 3 runs (12 atoms, 13 bands): from 4 s (58 irreducible k-points) to 6 s (396 irreducible k-points) on 4 vCPUs (AMD EPYC), summing to 15 s.", "Together these used 47 vCPU-minutes."]}}